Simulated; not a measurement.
{"formula": "Y3ScSe6", "space_group": "R-3", "property": "spin–orbit splittings at the band edges", "method": {"name": "r²SCAN with spin–orbit coupling", "program": "dft", "known_error": "In our tests on 11 semiconductors with no atom heavier than tellurium, r²SCAN's split-off energies were typically 5% under the measured ones (in Carrier and Wei, arXiv:cond-mat/0403409), while its gaps are usually too narrow, and its spin splittings have had only one test against measurement (Sakano et al., arXiv:1205.3005)."}, "notes": ["The bands, and so the gap, were made self-consistent with spin–orbit coupling, with no atom moved.", "The crystal has an inversion, which with time reversal keeps every level twofold, so no band's spins are split.", "Coordinates of k are in the reciprocal axes of the conventional cell.", "The remaining notes are on the crystal's structure and ground state.", "The gap in r²SCAN+rVV10 is typically 20 to 30% too narrow, by our tests."], "caution": "Some of these results are doubtful; see the notes after them.", "values": {"r²SCAN_gap_without_the_coupling_eV": 2.38, "r²SCAN_gap_with_the_coupling_eV": 2.27, "valence_top_at": "Γ", "conduction_bottom_at": "near k = (0.56, −0.31, 0.13)", "valence_spin_splitting_meV": 0, "valence_spin_splitting_coefficient_α_eV_Å": 0, "conduction_spin_splitting_meV": 0, "conduction_spin_splitting_coefficient_α_eV_Å": 0}, "structure": {"cell": {"a": 11.706, "c": 13.979}, "sites": [["Y", "18f", 0.0534, 0.2726, 0.2001], ["Sc", "3a", 0, 0, 0], ["Sc", "3b", 0, 0, 0.5], ["Se", "18f", 0.0176, 0.2027, 0.396], ["Se", "18f", 0.0323, 0.1931, 0.8826]], "relaxed_in": "r²SCAN+rVV10", "starting_structure": "a calculated one from the Alexandria database"}, "ground_state": {"method": "r²SCAN+rVV10", "program": "dft", "energy_above_hull_meV_per_atom": 42, "magnetic_order": "none"}, "notes_on_the_results": {"notes": ["Without the coupling, the valence edge at Γ has three levels within 431 meV. With it, the second pair of levels there lies 168 meV lower than the first, and the third 574 meV lower. The closest fit to one threefold level has a split-off energy of 286 meV. That doesn't count as a value, since levels so far apart may be unrelated, and fit by chance.", "Without the coupling, the conduction edge isn't a threefold level that lies clear of the other bands, so it gets no split-off energy."]}, "run_times": {"this_property": ["r²SCAN single point (20 atoms, 3×3×3 k-mesh): 11 s on 4 vCPUs (AMD EPYC).", "r²SCAN single point (20 atoms, 81 k-points): 10 s on 16 vCPUs (AMD EPYC).", "r²SCAN single point with band energies, 4 runs (20 atoms, 3×3×3 k-mesh): from 9 s (bands at 19 k-points) to 16 s (bands at 40 k-points) on 16 vCPUs (AMD EPYC), summing to 52 s.", "r²SCAN+SOC single point with band energies (20 atoms, 3×3×3 k-mesh, with a search for the band edges over many further k-points): 21 s on 16 vCPUs (AMD EPYC).", "Together these used 23 vCPU-minutes."]}}